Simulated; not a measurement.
{"formula": "LaCo2P2", "space_group": "P4/nmm", "property": "magnetocrystalline anisotropy and orbital moments", "method": {"name": "r²SCAN with spin–orbit coupling, in the projected form, by second variation, summed by tetrahedra", "program": "dft", "known_error": "On 20 ferromagnetic metals in our tests, given their measured structures and orders, it had the measured easy direction for 16 and the anisotropy constant within a factor of two for 10, but another order can reverse its sign. r²SCAN has no unique form for spins that can tilt. On 60 random magnets with small cells, in the DFT code but with smearing, older PAW data and coarser k-meshes, the spin–orbit part in its multicollinear form, which we trust less, differed from the projected form's by a median of 21%, and had the other sign for 6. In the projected form, second variation came within 10% of self-consistent runs for 56 of the 58 of those that had both."}, "notes": ["The anisotropy is for 0 K, and includes the dipolar energy. We haven't tested the orbital moments against measurements.", "An element's sites are numbered as they come in the structure.", "The remaining notes are on the crystal's structure and ground state.", "r²SCAN puts the magnetic metals Cr, Fe and Co too low in energy beside many of their compounds, so one that has been made can seem unstable, most of all where that element is among its competing phases.", "r²SCAN can give a metal moments that are too large, or that the real one lacks, and can choose the wrong order."], "caution": "The crystal's structure or ground state is in some doubt; see the notes after the results.", "values": {"anisotropy_constant_MJ_per_m3": -0.85, "anisotropy_energy_meV_per_magnetic_atom": -0.4, "easy_plane_at_right_angles_to": "c", "direction_is_clear_of_the_k_point_error": true, "spin_magnetisation_T": 0.13, "orbital_moments_μB": {"spins along c": {"Co1": 0.038, "P2": 0.003}, "spins along a": {"Co1": 0.039, "P2": 0.001}}}, "measured": ["Measured on LaCo2P2 (I4/mmm): net moment 0.184 μB/atom (at 2 K, from Arrott plots of the magnetisation, on a single crystal).", "Measured on LaCo2P2 (tetragonal, I4/mmm): saturation moment per atom 0.156 μB (magnetic measurement)."], "structure": {"origin_choice": 2, "cell": {"a": 4.042, "c": 9.222}, "sites": [["La", "2c", 0.25, 0.25, 0.2551], ["Co", "2a", 0.75, 0.25, 0], ["Co", "2c", 0.25, 0.25, 0.608], ["P", "2b", 0.75, 0.25, 0.5], ["P", "2c", 0.25, 0.25, 0.8742]], "relaxed_in": "r²SCAN", "starting_structure": "a calculated one from the Alexandria database"}, "ground_state": {"method": "r²SCAN", "program": "dft", "energy_above_hull_meV_per_atom": 72, "magnetic_order": "ferromagnetic", "kind_of_order_is_decided_in_this_method": false}, "notes_on_the_results": {"notes": ["Spin–orbit coupling is added to the collinear state by second variation. In r²SCAN the spin moments within atomic spheres are Co1 0.96, Co2 −0.06 μB.", "The spins lie in the plane at right angles to c. Along c they cost 0.398 meV per magnetic atom more, so K = −0.85 MJ/m³, to within about 0.03 from the k-points and how they are summed.", "In meV per magnetic atom, the energy along a less that along c is made of −0.377 from spin–orbit coupling in second variation with smearing, −0.013 from removing the smearing and −0.009 from the dipolar fields between the atoms (without a sample's shape). Half the change in each element's spin–orbit energy is La −0.062, Co −0.321, P +0.016. That splits what two elements cause together equally between them, and would add up to the first part if second order were exact.", "Orbital moments are means over a site's atoms, projected on orthogonalised (Löwdin) atomic orbitals, in second variation, and positive where parallel to the atom's spin.", "The anisotropy field 2|K|/M would be 15.8 T, but no field, magnetic hardness or energy product is given as a value where μ₀M is under 0.2 T.", "The dipolar part is summed over the spin density of the run without spin–orbit coupling. It leaves out each atom's field on itself, taking an atom to be all the points that lie nearest to it. With touching spheres as the atoms, it would be −0.008 meV per magnetic atom, in place of −0.009.", "In its projected form, r²SCAN sees the spin density only along the direction that is being tested, so a tilt of the spins away from that direction has no exchange field.", "The finest k-mesh has 2,592 points. The directions' energies are summed on it by tetrahedra, which have no smearing but converge more slowly with the k-mesh. The density, the spin and orbital moments and the elements' shares have a Gaussian smearing of 0.1 eV. The PAW data and the cutoff, of 561 eV, are the defaults of the DFT code.", "The remaining notes are on the crystal's structure and ground state.", "The crystal lies 72 meV per atom above another structure of this formula, one from the Materials Project in space group I4/mmm.", "The magnetic order is undecided, since the lowest states are too close to rank with confidence."]}, "run_times": {"this_property": ["r²SCAN single point (10 atoms, 324 k-points, spin-polarised): 99 s on 4 vCPUs (Intel Xeon).", "NumPy and SciPy, dipolar sum over the spin density: 29 s on 4 vCPUs (Intel Xeon).", "r²SCAN single point with force-theorem magnetic anisotropy, continued from the converged state (10 atoms, 324 k-points, 2,592-point k-mesh for the non-self-consistent bands, spin-polarised): 22 min on 4 vCPUs (Intel Xeon).", "Together these used 96 vCPU-minutes."]}}